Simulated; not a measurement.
{"series": "Zn in the voids of amorphous Ta–N", "what_changes": "the share of N", "about": "These values are gathered from the members' own records, and the series may have further members that aren't given here. A pair of members is compared in the methods that have both. The methods disagree on it if two put it in opposite orders, each by more than any stated margin, and it's otherwise too close to tell if one is within that margin. Signs are counted likewise. A percentage is null where the mean size is within the margin. Agreement between methods doesn't show that they're right.", "quantities": [{"quantity": "the mean solution energy of an extra atom that was put into a void, against its element, in eV", "methods_and_checks": ["Plane-wave PAW DFT, on paths that a learned potential proposed, in cells of 100 to 120 atoms that learned potentials quenched. The other methods are single points on them, and PBEsol's and RPBE's are scaled to their own volumes. This missed its check. It rests on three loose measurements of Cu's activation energy, with a mark of 25% on average. The last probably includes the energy of solution, and our mean top over the element is 58% under it. We found no value that we could use for amorphous Ta–N, Ta–Si–N, Ti–Si–N, W–N or a carbide. In 32 scored cases in metallic glasses the same barrier was on average 53% off, and too low in all. So these single hops' barriers and rates shouldn't be taken for those of long-range diffusion. No solution energy was checked. Sites differ, so in nitrides and carbides a case's mean solution energy has a standard error of about 0.24 eV (34% of its typical size), and its mean barrier one of 0.23 eV (18%). In other hosts those are 0.16 eV (26%) and 0.18 eV (16%)."], "members": [{"member": "amorphous Ta₄N", "r²SCAN": -0.19, "PBEsol": -0.22, "RPBE": -0.02}, {"member": "amorphous Ta₂N", "note": "In 1 of 6 places it took a host atom's site. Its record has doubts on 3 of 6 places.", "PBEsol": -0.14, "RPBE": 0.17}, {"member": "amorphous TaN", "note": "Its record has doubts on 3 of 6 places.", "PBEsol": 0.86, "RPBE": 1.25}, {"member": "amorphous Ta₄N₅", "note": "Its record has doubts on 1 of 6 places.", "PBEsol": 0.86, "RPBE": 1.3}]}, {"quantity": "the mean barrier of the lowest single hop that was found from where it came to rest, in eV", "methods_and_checks": ["Plane-wave PAW DFT, on paths that a learned potential proposed, in cells of 100 to 120 atoms that learned potentials quenched. The other methods are single points on them, and PBEsol's and RPBE's are scaled to their own volumes. This missed its check. It rests on three loose measurements of Cu's activation energy, with a mark of 25% on average. The last probably includes the energy of solution, and our mean top over the element is 58% under it. We found no value that we could use for amorphous Ta–N, Ta–Si–N, Ti–Si–N, W–N or a carbide. In 32 scored cases in metallic glasses the same barrier was on average 53% off, and too low in all. So these single hops' barriers and rates shouldn't be taken for those of long-range diffusion. No solution energy was checked. Sites differ, so in nitrides and carbides a case's mean solution energy has a standard error of about 0.24 eV (34% of its typical size), and its mean barrier one of 0.23 eV (18%). In other hosts those are 0.16 eV (26%) and 0.18 eV (16%)."], "members": [{"member": "amorphous Ta₄N", "r²SCAN": 2.44, "PBEsol": 2.39, "RPBE": 2.24}, {"member": "amorphous Ta₂N", "note": "In 1 of 6 places it took a host atom's site. Its record has doubts on 3 of 6 places.", "r²SCAN": 1.94, "PBEsol": 2.11, "RPBE": 1.81}, {"member": "amorphous TaN", "note": "Its record has doubts on 3 of 6 places.", "r²SCAN": 1.89, "PBEsol": 1.8, "RPBE": 1.72}, {"member": "amorphous Ta₄N₅", "note": "Its record has doubts on 1 of 6 places.", "PBEsol": 0.91, "RPBE": 0.98}]}, {"quantity": "the mean energy at that hop's top, against the guest's element, in eV", "methods_and_checks": ["Plane-wave PAW DFT, on paths that a learned potential proposed, in cells of 100 to 120 atoms that learned potentials quenched. The other methods are single points on them, and PBEsol's and RPBE's are scaled to their own volumes. This missed its check. It rests on three loose measurements of Cu's activation energy, with a mark of 25% on average. The last probably includes the energy of solution, and our mean top over the element is 58% under it. We found no value that we could use for amorphous Ta–N, Ta–Si–N, Ti–Si–N, W–N or a carbide. In 32 scored cases in metallic glasses the same barrier was on average 53% off, and too low in all. So these single hops' barriers and rates shouldn't be taken for those of long-range diffusion. No solution energy was checked. Sites differ, so in nitrides and carbides a case's mean solution energy has a standard error of about 0.24 eV (34% of its typical size), and its mean barrier one of 0.23 eV (18%). In other hosts those are 0.16 eV (26%) and 0.18 eV (16%)."], "members": [{"member": "amorphous Ta₄N", "r²SCAN": 2.25, "PBEsol": 2.17, "RPBE": 2.22}, {"member": "amorphous Ta₂N", "note": "In 1 of 6 places it took a host atom's site. Its record has doubts on 3 of 6 places.", "r²SCAN": 1.99, "PBEsol": 1.97, "RPBE": 1.98}, {"member": "amorphous TaN", "note": "Its record has doubts on 3 of 6 places.", "r²SCAN": 3.01, "PBEsol": 2.66, "RPBE": 2.97}, {"member": "amorphous Ta₄N₅", "note": "Its record has doubts on 1 of 6 places.", "r²SCAN": 2.2, "PBEsol": 1.77, "RPBE": 2.28}], "agreement": {"all methods": {"on_each_member's_sign": {"agree": 4, "disagree": 0}, "on_each_pair's_order": {"agree": 4, "disagree": 2}}, "PBEsol against r²SCAN": {"on_each_member's_sign": {"agree": 4, "disagree": 0}, "on_each_pair's_order": {"agree": 4, "disagree": 1, "too_close_to_tell": 1}, "mean_difference": -0.22, "mean_absolute_difference_as_percent_of_the_mean_size": 9.3, "mean_absolute_difference_in_changes_between_members_as_percent_of_their_mean_size": 48.2}, "RPBE against r²SCAN": {"on_each_member's_sign": {"agree": 4, "disagree": 0}, "on_each_pair's_order": {"agree": 5, "disagree": 0, "too_close_to_tell": 1}, "mean_difference": 0.0, "mean_absolute_difference_as_percent_of_the_mean_size": 1.7, "mean_absolute_difference_in_changes_between_members_as_percent_of_their_mean_size": 12.2}}}]}